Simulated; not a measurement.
{"formula": "LiGe", "space_group": "I4_1/a", "property": "Bader charges", "method": {"name": "r²SCAN, with Bader's analysis of the density", "program": "our DFT code", "known_error": "In our tests on over 100 crystals, our DFT code's and VASP's mean charges of an element differed by 0.01 e in the median, and by about 0.3 e at most, in perchlorates, where our DFT code's match a calculation with all the electrons."}, "notes": ["A Bader charge is not an oxidation state: in a salt it's usually smaller, and in an alloy it also counts how the atoms share the space.", "Our own script averages the atoms' charges, and gives any maximum of the density on a bond between two like atoms of a non-metal or metalloid to those atoms.", "Electrons between the atoms, as in an electride, count as an atom's unless the density has a maximum there."], "values": {"mean_charges_e": {"Li": 0.87, "Ge": -0.87}, "mean_basin_volumes_Å3": {"Li": 3.8, "Ge": 30.3}}, "structure": {"origin_choice": 2, "cell": {"a": 9.741, "c": 5.757}, "sites": [["Li", "16f", 0.0796, 0.115, 0.428], ["Ge", "16f", 0.1072, 0.0516, 0.891]], "relaxed_in": "r²SCAN", "starting_structure": "a measured one from the Crystallography Open Database"}, "ground_state": {"method": "r²SCAN", "program": "our DFT code", "energy_above_hull_meV_per_atom": 0, "magnetic_order": "none"}, "run_times": {"this_property": ["Our DFT code, r²SCAN single point with Bader charges (16 atoms, 320 k-points): 12 s on 16 vCPUs (AMD EPYC)."]}}